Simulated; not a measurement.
{"film": "amorphous In–Zn oxide (In:Zn = 1:5)", "defect": "an oxygen vacancy", "method": "Plane-wave PAW DFT in VASP 6.6.1, with the potentials In_d, Ga_d_GW, Zn, O and H, at 450 eV, in a periodic amorphous cell of about 72 metal atoms, made self-consistent at the one k-point (¼, ¼, ¼). Each run begins with a rough one in PBEsol, which in a charged cell gives a BRMIX warning, as it starts from neutral atoms. Every run is a single point at a structure that r²SCAN relaxed in our DFT code, in a cell that a learned potential had quenched. A defect's structure is a minimum from a search about one site. It needn't be the lowest there, nor its charge the stable one. The cell has one defect for about 100 O, and a uniform background cancels any charge. Its O are matched to the perfect film's by the least movement, which also names any vacant site, and a distance from the defect is from the nearest of that site and its H. r²SCAN and LAK are meta-GGAs, and HSE06 is a screened hybrid. A shift is a core electron's binding energy, as XPS sees it, less its element's mean in the perfect cell. An initial-state shift has no hole, and is that of the depth of r²SCAN's 1s level, for the metals too. A shift with the hole comes from the cost in total energy of taking an electron from one atom's O 1s, In 3d, Ga 2p or Zn 2p shell and out of the cell, while the valence electrons relax, without spin, and the atoms and the other core electrons are held. That cost less the 1s level's depth is set against its mean over eight O, or two atoms of that metal, drawn at random from the perfect cell, and the difference is added to the initial-state shift. A defect's cell is aligned with the perfect one on the levels of the half of the atoms that lie furthest from the defect. The atoms described are any hydroxyl's O, the nearest metal to any H on metal and, where electrons are trapped, the nearby metal or pair of metals whose spheres gain most s electrons in r²SCAN. Beside an H, those must also match the metals that hold the electrons in our DFT code. If that leaves no O or no metal, the most changed one is added, which is that within 4 Å whose 1s level the defect moves most, up or down. In, Ga and Zn count as bonded to O within 2.65, 2.35 and 2.5 Å, and to H within 2.45, 2.2 and 2.25, and H to O within 1.3.", "film's_making": "The film is modelled by 6 cubic, periodic and stoichiometric cells of 150 atoms, with no surface and no hydrogen of their own. A learned potential cooled each from a melt, at 30 K/ps from 1,900 to 700 K, at no pressure. Most compositions were cooled more slowly, but those like this one then tend to crystallise. 2 more of this film's cells were dropped for beginning to crystallise. r²SCAN relaxed the cells to zero pressure, though a cube keeps a shear stress of about 1 GPa, and aged them: it put a vacancy (neutral, and +2) or a proton at each O, or a hydride beside each metal atom, relaxed, undid that and relaxed again, and kept any form that was over 0.04 eV lower with no O–O or metal–metal bond. A wider search can still find lower ones. A sputtered or ALD film isn't made so, and its structure may differ.", "known_errors": "An initial-state shift can have the wrong sign beside a defect: in our first 450 or so defects, r²SCAN's hole added 0.4 to 1.0 eV at a hydroxyl, and took 0.3 to 1.0 eV from a metal with trapped electrons, 0.2 ± 0.1 from a hydride's metal and 0.1 ± 0.2 from an O beside a vacancy. Beside a charged defect that was alone, with no free carriers, the shifts would be roughly 0.2 eV higher for each positive charge and lower for each negative one, which can be 100% of them, and that isn't added. The few drawn atoms leave the zero of the shifts with a hole unsure by about 0.04 eV, or 8% of a shift of 0.5 eV. In five defects' cells, a cutoff of 600 eV or four k-points moved r²SCAN's shifts by at most 0.01 eV, or 2% of their mean size. Between gases, such shifts were within about 5% of those of PySCF with all electrons, though each metal had only two or three gases. No larger cell was tried, and no second code has repeated a film.", "lab_check": "Against hydroxyls' measured O 1s shifts in eight crystalline hydroxides and oxyhydroxides, r²SCAN's were 14% (0.16 eV) off on average, mostly too small, which passes our bar of 25%. LAK's and HSE06's were 12% off. In amorphous InGaZnO₄, ZnGa₂O₄ and ZnAl₂O₄, seven separations of O 1s from a metal's line, less the same in that metal's own oxide, were 92% (0.23 eV) off in r²SCAN, which misses that bar, though the sources themselves scatter by 0.1 to 0.3 eV. The shifts of metal–metal bonds in GaSe and InSe had the right sign and were 33% too small, but are too few for a test. No shift at a vacancy or a hydride was checked.", "series": "XPS shifts: oxygen vacancies in amorphous In–Zn oxide (In:Zn = 1:5)", "cell": {"name": "cell 6, site 120", "atoms_with_no_defect": "In12 Zn60 O78", "side_Å": 12.22, "film's_density_g/cm³": 5.92}, "charge": "0", "metals_about_the_vacant_site_in_the_perfect_film": "Zn4", "atoms_within_4_Å_of_the_defect_or_described_below,_by_their_numbers_in_this_cell,_xyz_in_Å": "the vacant site: 0.00 0.00 0.00; Zn 38: 1.57 0.14 -0.23; Zn 42: -0.77 1.59 -0.22; Zn 41: 0.09 0.16 1.80; Zn 53: -0.59 -0.22 -2.08; O 87: -2.09 -0.83 -0.93; O 90: 1.54 -0.02 -2.21; Zn 65: -1.95 -1.64 0.89; O 133: 2.16 1.69 0.84; O 117: 1.65 -1.08 2.31; O 80: -0.85 1.76 -2.33; O 111: -1.68 -0.45 2.50; O 84: 2.69 -1.59 -0.37; O 101: -0.51 -2.95 1.23; O 121: -2.63 1.85 0.45; In 4: 1.57 -2.78 0.90; O 135: 0.24 1.70 3.03; O 77: -0.42 3.59 0.06; Zn 19: 1.56 3.46 0.46; Zn 56: -2.89 1.08 2.27; Zn 24: 2.56 -1.82 -2.36; Zn 40: 2.47 1.77 -2.55", "about_this_form": ["In r²SCAN this form's highest filled level lies over the conduction edge or within 0.3 eV of it, so in a larger cell the band may take its electrons."], "atoms": [{"line": "O 1s of atom 121", "is": "the most changed O within 4 Å", "neighbours_(and_how_many_O_each_metal_has)": "Zn at 2.00 Å (4 O), Zn at 2.00 Å (3 O), Zn at 2.14 Å (4 O), In at 2.22 Å (6 O)", "from_the_defect_Å": 3.25, "in_the_perfect_film": "Zn at 1.96 Å (4 O), Zn at 1.97 Å (4 O), In at 2.18 Å (6 O), Zn at 2.35 Å (5 O)", "moved_from_there_Å": 0.1, "initial-state_shift_in_r²SCAN_eV": -0.05, "of_which_the_change_from_the_perfect_film_eV": 0.26, "shift_with_the_hole_eV": {"r²SCAN": -0.26, "LAK": -0.26, "HSE06": -0.28}}, {"line": "Zn 2p of atom 41", "is": "a metal with a share of the trapped electrons", "neighbours": "O at 1.97, 2.00 and 2.07 Å; nearest metal Zn at 2.51 Å", "from_the_defect_Å": 1.81, "in_the_perfect_film": "O at 1.96, 1.98, 2.00 and 2.01 Å; nearest metal Zn at 2.83 Å", "moved_from_there_Å": 0.26, "s_electrons_gained_in_r²SCAN": 0.06, "initial-state_shift_in_r²SCAN_eV": 0.63, "of_which_the_change_from_the_perfect_film_eV": 0.79, "shift_with_the_hole_eV": {"r²SCAN": -0.12, "LAK": -0.16, "HSE06": -0.19}}, {"line": "Zn 2p of atom 38", "is": "a metal with a share of the trapped electrons", "neighbours": "O at 1.97, 1.99 and 2.07 Å; nearest metal Zn at 2.51 Å", "from_the_defect_Å": 1.59, "in_the_perfect_film": "O at 1.94, 1.99, 2.01 and 2.01 Å; nearest metal Zn at 2.85 Å", "moved_from_there_Å": 0.39, "s_electrons_gained_in_r²SCAN": 0.05, "initial-state_shift_in_r²SCAN_eV": 0.79, "of_which_the_change_from_the_perfect_film_eV": 0.85, "shift_with_the_hole_eV": {"r²SCAN": 0.09, "LAK": 0.05, "HSE06": 0.03}}], "other_atoms_within_4_Å": {"columns": "the atom (and its neighbours), its distance from the defect in Å, its initial-state shift in r²SCAN, and the change in that from the perfect film, in eV", "rows": ["Zn 42 (3 O, was 4 O) 1.78 0.74 0.73", "Zn 53 (4 O) 2.18 0.35 0.23", "O 87 (Zn3, was Zn4) 2.44 -0.01 -0.01", "O 90 (Zn5, was Zn4) 2.70 0.22 0.15", "Zn 65 (4 O) 2.70 -0.24 0.01", "O 133 (Zn4) 2.87 -0.24 -0.05", "O 117 (In2Zn2) 3.04 0.13 0.22", "O 80 (Zn4) 3.04 0.08 0.09", "O 111 (Zn4) 3.05 0.07 0.10", "O 84 (In2Zn2) 3.15 0.19 -0.09", "O 101 (InZn3) 3.23 0.04 -0.01", "In 4 (5 O) 3.32 0.20 0.01", "O 135 (Zn4) 3.48 0.07 -0.01", "O 77 (InZn3) 3.62 0.13 -0.08", "Zn 19 (4 O) 3.82 -0.17 -0.06", "Zn 56 (4 O) 3.83 0.06 0.10", "Zn 24 (5 O, was 4 O) 3.92 0.36 -0.10", "Zn 40 (4 O) 3.97 0.36 -0.01"]}, "initial-state_shifts_in_r²SCAN_of_the_cell's_77_O": {"mean_change_from_the_perfect_film_of_the_11_within_4_Å_eV": 0.05, "greatest_eV": {"here": 0.55, "at_the_same_sites_in_the_perfect_film": 0.56}, "number_over_+0.8_eV": {"here": 0, "at_the_same_sites_in_the_perfect_film": 0}}, "mean_seconds_for_one_hole_on_16_vCPUs,_with_the_last_two_starting_from_r²SCAN's_orbitals": {"the start in PBEsol": 191, "r²SCAN": 276, "LAK": 335, "HSE06": 2019}, "run_times": ["r²SCAN ground state, with core levels and field gradients, in VASP, 2 runs (149 to 150 atoms): 363 to 516 s each on 16 vCPUs (AMD EPYC, Intel Xeon).", "single points with a core hole in r²SCAN, then LAK, then HSE06, in VASP, 3 runs (149 atoms): 2,082 to 3,463 s each on 16 vCPUs (AMD EPYC).", "LAK ground state, with core levels and field gradients, in VASP (149 atoms): 479 s on 16 vCPUs (AMD EPYC).", "HSE06 ground state, with core levels and field gradients, in VASP (149 atoms): 1,943 s on 16 vCPUs (AMD EPYC)."]}